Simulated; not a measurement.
{"material": "amorphous Ta₀.₇Si₀.₃O₁.₇₁N₀.₄₃ on 4H-SiC", "family": "amorphous insulators on GaN and silicon carbide", "design": {"channel": "4H-SiC", "host": "Ta", "guest": "Si", "share": 0.3, "nitrogen": 0.2}, "what": "one cell of amorphous Ta₀.₇Si₀.₃O₁.₇₁N₀.₄₃", "formula": "Ta23N13O58Si10", "method": "Quenched from the melt with the learned potential PET-MAD, which also gave the vibrations, and relaxed with its cell in r²SCAN (our DFT code). The gap with vibrations is from one snapshot, so its difference from the gap at rest is noisy. A gap is at Γ. It passes over one filled level for every 20 anions, and up to as many empty ones that are spread over fewer than ten atoms. The optical permittivity is from r²SCAN in VASP.", "check_against_measurements": {"summary": "Barriers for holes were compared with 18 photoemission values from three groups, mostly of simple oxides on GaN. A change of insulator within one group's values was 0.63 eV off, against 1.03 eV for predicting no change, but among the metal oxides alone it was hardly better than predicting no change. Barriers for electrons failed the same check (1.6 eV off, no better than no change), and oxynitrides, the interface's own dipole and the other properties are unchecked.", "properties": {"barrier for holes": {"bar": "missed, with an error in a change of 0.63 eV, where 0.5 was allowed and predicting no change gives 1.03", "least_change_taken_as_resolved": "0.65 eV"}}, "failed": {"barrier for electrons": "an error in a change of 1.63 eV, against a bar of 0.50 and 1.60 for predicting no change"}}, "known_limit": "Against 12 measured cases on GaN and SiC, ten of this method's conduction edges were within about 0.8 eV, as often high as low. MgO's was about 3 eV too low, and that of an oxide of Al and Ti 1.5 eV too high. So a change in the barrier for electrons between insulators was no better than predicting none.", "caveats": ["By our own rule, a cell is partly crystallised if its cations' strongest Bragg peak is over half a perfect crystal's. Glassy ones have 0.15 to 0.4 of it, and some lie between.", "The hybrid's gaps of these glasses can miss those of real films by about 2 eV either way. Silica's is 9.9 eV against a measured 8.9 (Afanas'ev and Stesmans, 2000), and MgO's barriers on GaN are 2.3 eV for holes and 0.1 for electrons, against a measured 1.2 and 2.8 (Supardan and colleagues, 2019)."], "quench_ps": 13.8, "partly_crystallised": false, "density_g_cm3": 5.955, "optical_permittivity_zz": 3.807, "gap_ev": {"r2scan": 3.216, "hse06": 4.102, "dielectric_dependent_pbe0": 4.962, "dielectric_dependent_pbe0_with_vibrations": 5.039}, "cations": {"Si": {"anions_around": 4.0, "median_bond_angstrom": 1.642}, "Ta": {"anions_around": 5.652, "median_bond_angstrom": 1.972}}, "largest_force_left_ev_angstrom": 0.02, "structure_from_learned_potential": {"lattice_angstrom": [[11.538, 0.0, 0.0], [0.0, 11.538, 0.0], [0.0, 0.0, 11.538]], "sites_fractional": [["Si", 0.2326, 0.1396, 0.9762], ["Si", 0.8068, 0.1738, 0.256], ["O", 0.1084, 0.2089, 0.4335], ["O", 0.9223, 0.1269, 0.9698], ["O", 0.3241, 0.2059, 0.521], ["O", 0.7555, 0.7357, 0.3874], ["N", 0.7004, 0.1565, 0.622], ["Ta", 0.8945, 0.9685, 0.9583], ["O", 0.7726, 0.1977, 0.3929], ["O", 0.8189, 0.5675, 0.2043], ["Si", 0.4293, 0.6608, 0.4937], ["O", 0.2343, 0.4165, 0.4578], ["O", 0.3803, 0.7587, 0.4065], ["Ta", 0.3702, 0.8938, 0.9199], ["Si", 0.7342, 0.1573, 0.7746], ["Ta", 0.6033, 0.8642, 0.0711], ["O", 0.8484, 0.3304, 0.5745], ["O", 0.0764, 0.8513, 0.5047], ["O", 0.0531, 0.4252, 0.5588], ["N", 0.9327, 0.2502, 0.2191], ["O", 0.7008, 0.2065, 0.1722], ["Si", 0.4614, 0.5271, 0.2893], ["Ta", 0.0518, 0.023, 0.4778], ["O", 0.8513, 0.7537, 0.5837], ["Ta", 0.4226, 0.0853, 0.1526], ["O", 0.6764, 0.9418, 0.5168], ["N", 0.144, 0.3821, 0.2437], ["Ta", 0.1953, 0.2976, 0.5558], ["O", 0.2586, 0.3401, 0.7039], ["O", 0.2191, 0.8059, 0.1818], ["O", 0.3947, 0.9615, 0.286], ["O", 0.3832, 0.5035, 0.809], ["O", 0.6683, 0.8142, 0.7163], ["O", 0.0887, 0.3407, 0.9007], ["Ta", 0.1415, 0.9299, 0.7739], ["O", 0.3255, 0.1658, 0.2759], ["Ta", 0.0192, 0.2041, 0.8476], ["Ta", 0.0858, 0.4863, 0.3962], ["O", 0.5603, 0.6964, 0.5345], ["O", 0.105, 0.0187, 0.645], ["N", 0.3306, 0.0372, 0.022], ["N", 0.6644, 0.2243, 0.884], ["Ta", 0.9548, 0.7647, 0.4492], ["Ta", 0.9558, 0.9407, 0.2455], ["O", 0.5077, 0.076, 0.4794], ["O", 0.1592, 0.1813, 0.0932], ["O", 0.5989, 0.5438, 0.2685], ["Ta", 0.3745, 0.7896, 0.2397], ["O", 0.3821, 0.7358, 0.8479], ["O", 0.4134, 0.4042, 0.2356], ["O", 0.749, 0.9325, 0.0182], ["O", 0.1665, 0.5988, 0.3074], ["O", 0.8251, 0.0364, 0.2271], ["Ta", 0.2878, 0.6488, 0.7566], ["O", 0.7796, 0.3814, 0.0682], ["Ta", 0.0196, 0.5255, 0.8931], ["Ta", 0.6456, 0.2837, 0.0325], ["O", 0.3108, 0.9615, 0.7845], ["N", 0.376, 0.618, 0.2126], ["N", 0.1972, 0.8434, 0.9425], ["Ta", 0.6988, 0.6702, 0.2444], ["O", 0.8681, 0.2014, 0.7718], ["N", 0.989, 0.899, 0.0776], ["Ta", 0.1104, 0.7749, 0.0533], ["O", 0.2303, 0.9999, 0.4647], ["O", 0.1777, 0.7714, 0.7242], ["O", 0.9261, 0.1166, 0.5371], ["O", 0.7088, 0.7335, 0.0926], ["O", 0.0234, 0.6224, 0.4715], ["Si", 0.9595, 0.3717, 0.6488], ["Ta", 0.3544, 0.0793, 0.4148], ["Ta", 0.6955, 0.7878, 0.5547], ["O", 0.9412, 0.4481, 0.3356], ["O", 0.3143, 0.4248, 0.0418], ["N", 0.5478, 0.8965, 0.9081], ["O", 0.5471, 0.0021, 0.6954], ["O", 0.3046, 0.2447, 0.9158], ["N", 0.1697, 0.5418, 0.8311], ["O", 0.0498, 0.263, 0.6835], ["O", 0.9108, 0.9373, 0.415], ["O", 0.4414, 0.5374, 0.4269], ["O", 0.3465, 0.6398, 0.6043], ["Ta", 0.2356, 0.5179, 0.1784], ["Si", 0.6047, 0.0528, 0.5765], ["Si", 0.6254, 0.9287, 0.7888], ["Ta", 0.0985, 0.2191, 0.2447], ["N", 0.1362, 0.0908, 0.872], ["O", 0.9979, 0.6778, 0.937], ["O", 0.5669, 0.0074, 0.1438], ["O", 0.164, 0.6095, 0.0698], ["N", 0.0721, 0.0418, 0.2965], ["O", 0.9774, 0.9137, 0.8283], ["Ta", 0.2719, 0.398, 0.8546], ["Si", 0.8131, 0.1993, 0.5297], ["N", 0.4786, 0.2298, 0.0938], ["O", 0.9363, 0.4597, 0.7595], ["Si", 0.4347, 0.3691, 0.0966], ["O", 0.9938, 0.4685, 0.0491], ["Ta", 0.8991, 0.4236, 0.1695], ["O", 0.4263, 0.8267, 0.0765], ["O", 0.9701, 0.7748, 0.2806], ["O", 0.7412, 0.0134, 0.808], ["O", 0.5599, 0.7824, 0.2357], ["O", 0.5485, 0.4251, 0.0354]]}, "structure_after_r2scan": {"lattice_angstrom": [[11.419, 0.059, 0.107], [0.059, 11.933, -0.219], [0.107, -0.219, 11.369]], "sites_fractional": [["Si", 0.2402, 0.1399, 0.9705], ["Si", 0.8033, 0.1788, 0.2579], ["O", 0.0951, 0.2798, 0.4058], ["O", 0.924, 0.1333, 0.973], ["O", 0.285, 0.1938, 0.5172], ["O", 0.7646, 0.7438, 0.366], ["N", 0.7087, 0.1437, 0.6236], ["Ta", 0.8933, 0.9793, 0.9637], ["O", 0.7772, 0.1961, 0.3989], ["O", 0.8333, 0.5687, 0.1948], ["Si", 0.4332, 0.6663, 0.4949], ["O", 0.2368, 0.4302, 0.4737], ["O", 0.3821, 0.7622, 0.4117], ["Ta", 0.3706, 0.8918, 0.9225], ["Si", 0.7422, 0.1483, 0.7766], ["Ta", 0.6041, 0.8623, 0.0717], ["O", 0.8467, 0.3209, 0.5848], ["O", 0.0766, 0.8283, 0.4903], ["O", 0.0417, 0.4381, 0.5638], ["N", 0.9286, 0.2468, 0.2112], ["O", 0.6928, 0.2106, 0.1813], ["Si", 0.4621, 0.5378, 0.2801], ["Ta", 0.0543, 0.9925, 0.496], ["O", 0.8538, 0.7525, 0.5657], ["Ta", 0.4272, 0.0881, 0.1523], ["O", 0.6669, 0.9413, 0.5062], ["N", 0.1086, 0.4005, 0.2149], ["Ta", 0.1883, 0.3139, 0.5621], ["O", 0.2704, 0.3431, 0.7022], ["O", 0.2207, 0.8112, 0.1924], ["O", 0.394, 0.9627, 0.2889], ["O", 0.3807, 0.5002, 0.8175], ["O", 0.6754, 0.8223, 0.7076], ["O", 0.099, 0.3276, 0.9002], ["Ta", 0.1405, 0.9017, 0.7879], ["O", 0.3309, 0.1627, 0.2843], ["Ta", 0.0258, 0.1975, 0.8472], ["Ta", 0.0815, 0.4651, 0.3898], ["O", 0.5686, 0.6987, 0.5266], ["O", 0.0864, 0.9866, 0.6572], ["N", 0.3399, 0.041, 0.0145], ["N", 0.6744, 0.2212, 0.8879], ["Ta", 0.9517, 0.7521, 0.4208], ["Ta", 0.9556, 0.9574, 0.2499], ["O", 0.4988, 0.0847, 0.4933], ["O", 0.1712, 0.1831, 0.0944], ["O", 0.6012, 0.5508, 0.2532], ["Ta", 0.3789, 0.7898, 0.2429], ["O", 0.3752, 0.7279, 0.8649], ["O", 0.41, 0.4158, 0.2351], ["O", 0.751, 0.9278, 0.0248], ["O", 0.1875, 0.5751, 0.3255], ["O", 0.8223, 0.0442, 0.2266], ["Ta", 0.2958, 0.634, 0.7686], ["O", 0.7886, 0.3739, 0.0762], ["Ta", 0.0094, 0.5471, 0.8934], ["Ta", 0.6541, 0.2865, 0.0372], ["O", 0.3084, 0.9376, 0.7798], ["N", 0.3776, 0.6259, 0.2031], ["N", 0.1946, 0.8508, 0.956], ["Ta", 0.7088, 0.6656, 0.2256], ["O", 0.8794, 0.1798, 0.7643], ["N", 0.9949, 0.9222, 0.081], ["Ta", 0.1022, 0.7866, 0.0704], ["O", 0.2225, 0.9918, 0.4648], ["O", 0.1697, 0.7517, 0.7385], ["O", 0.9438, 0.1166, 0.5306], ["O", 0.7072, 0.7285, 0.0763], ["O", 0.0035, 0.6095, 0.4322], ["Si", 0.9539, 0.3774, 0.6543], ["Ta", 0.3508, 0.073, 0.4174], ["Ta", 0.6983, 0.7933, 0.5437], ["O", 0.9205, 0.4365, 0.3415], ["O", 0.3123, 0.421, 0.0428], ["N", 0.5494, 0.8905, 0.9066], ["O", 0.5498, 0.0041, 0.701], ["O", 0.3111, 0.2425, 0.9101], ["N", 0.1667, 0.5344, 0.8397], ["O", 0.0519, 0.2757, 0.6821], ["O", 0.911, 0.9286, 0.4147], ["O", 0.4433, 0.5485, 0.4205], ["O", 0.359, 0.6474, 0.6143], ["Ta", 0.2311, 0.5258, 0.1737], ["Si", 0.6044, 0.0506, 0.5783], ["Si", 0.6288, 0.9298, 0.7892], ["Ta", 0.0899, 0.2179, 0.2443], ["N", 0.1414, 0.0863, 0.8692], ["O", 0.997, 0.6954, 0.9502], ["O", 0.5693, 0.0076, 0.1452], ["O", 0.1549, 0.6234, 0.0845], ["N", 0.0673, 0.0616, 0.3063], ["O", 0.9726, 0.9055, 0.839], ["Ta", 0.2682, 0.3913, 0.8608], ["Si", 0.823, 0.1921, 0.5346], ["N", 0.476, 0.23, 0.0999], ["O", 0.9255, 0.4637, 0.7665], ["Si", 0.4327, 0.3651, 0.0982], ["O", 0.9862, 0.4751, 0.0303], ["Ta", 0.9176, 0.4185, 0.1745], ["O", 0.4248, 0.8336, 0.0782], ["O", 0.983, 0.7873, 0.2536], ["O", 0.7436, 0.0116, 0.8158], ["O", 0.562, 0.7858, 0.2308], ["O", 0.5472, 0.4159, 0.0334]]}, "run_times": ["r²SCAN and HSE06 on the channel's crystal in our DFT code (8 atoms): 8 s on 16 vCPUs (Intel Xeon).", "melt, quench and vibrations of the glass with PET-MAD, 6 runs (104 atoms): 2,052 to 2,814 s each on 4 vCPUs (AMD EPYC).", "r²SCAN relaxation of the glass in our DFT code, 6 runs (104 atoms): 312 to 762 s each on 16 vCPUs (Intel Xeon).", "levels of the glass in our DFT code, once with HSE06 and twice with dielectric-dependent PBE0, 6 runs (104 atoms): 174 to 1,198 s each on 16 vCPUs (AMD EPYC, Intel Xeon).", "melt and quench of the insulator on the channel with PET-MAD, 10 runs (273 atoms): 737 to 3,133 s each on 16 vCPUs (AMD EPYC, Intel Xeon).", "r²SCAN relaxation of the stack in our DFT code, 10 runs (369 atoms): 167 to 811 s each on 16 vCPUs (Intel Xeon)."]}